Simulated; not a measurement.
{"series": "Wet etching by NH₃, with 3 further water molecules: Si–N(SiH₃)₂, with NH₂ or OH on the centre", "what_changes": "the number of OH groups on the centre", "about": "These values are gathered from the members' own records, and the series may have further members that aren't given here. A pair of members is compared in the methods that have both. The methods disagree on it if two put it in opposite orders, each by more than any stated margin, and it's otherwise too close to tell if one is within that margin. Signs are counted likewise. A percentage is null where the mean size is within the margin. Agreement between methods doesn't show that they're right.", "quantities": [{"quantity": "the free-energy barrier at 25 °C, in kJ/mol, as the largest rise from the separate reactants, their complex or an intermediate", "methods_and_checks": ["Each cluster is a free molecule, whose name gives the bond that breaks after a dash, or as atoms 1 and 2 of its SMILES, and one step's rate isn't a film's etch rate. The functionals' values are def2-TZVPD single points by PySCF 2.15.1, in SMD water unless another continuum is named, on B3LYP-D4's structures, which a learned potential proposed, and with B3LYP-D4's vibrations. Any CCSD(T) is Psi4 1.11's DLPNO, with MP2's correction to the basis limit and ωB97M-V's solvation. The separate reactants are the cluster alone, and the etchant with its waters, each at 1 mol/L but for water, which is pure. Every method's barrier is along the path whose top is the lowest found by ωB97M-V, though it may start from a minimum beside that path, and every method's highest free energy is on that same path, which needn't be the lowest by the other methods. These calculations missed their check against measurements. ωB97M-V's barriers are 13 kJ/mol (17%) off on average for molecules in water, and order 49 of 53 clearly different pairs rightly, but its differences are about as far off as the measured ones are large. Against films' etch rates it's 27 kJ/mol (30%) off for Si, Ge and their compounds, and 44 (54%) too low for metals' oxides. It orders only 24 of 35 clear pairs of films rightly, and wrongly makes nitride faster than silica in dilute HF, and Ge slower than Si in H₂O₂."], "members": [{"member": "Si(NH₂)₃–N(SiH₃)₂", "note": "Associative.", "ωB97M-V": 117.5, "PBE0-D3(BJ)": 113.6, "r²SCAN-D4": 112.6, "LC-ωPBE-D3(BJ)": 121.9, "ωB97M-V in C-PCM": 131.3}, {"member": "Si(OH)₃–N(SiH₃)₂", "note": "Associative.", "ωB97M-V": 112.0, "PBE0-D3(BJ)": 113.2, "r²SCAN-D4": 107.4, "LC-ωPBE-D3(BJ)": 116.1, "ωB97M-V in C-PCM": 113.8}], "agreement": {"margin": 4.0, "all methods": {"on_each_member's_sign": {"agree": 2, "disagree": 0}, "on_each_pair's_order": {"agree": 0, "disagree": 0, "too_close_to_tell": 1}}, "PBE0-D3(BJ) against ωB97M-V": {"on_each_member's_sign": {"agree": 2, "disagree": 0}, "on_each_pair's_order": {"agree": 0, "disagree": 0, "too_close_to_tell": 1}, "mean_difference": -1.35, "mean_absolute_difference_as_percent_of_the_mean_size": 2.2, "mean_absolute_difference_in_changes_between_members_as_percent_of_their_mean_size": 92.7}, "r²SCAN-D4 against ωB97M-V": {"on_each_member's_sign": {"agree": 2, "disagree": 0}, "on_each_pair's_order": {"agree": 1, "disagree": 0}, "mean_difference": -4.75, "mean_absolute_difference_as_percent_of_the_mean_size": 4.1, "mean_absolute_difference_in_changes_between_members_as_percent_of_their_mean_size": 5.5}, "LC-ωPBE-D3(BJ) against ωB97M-V": {"on_each_member's_sign": {"agree": 2, "disagree": 0}, "on_each_pair's_order": {"agree": 1, "disagree": 0}, "mean_difference": 4.25, "mean_absolute_difference_as_percent_of_the_mean_size": 3.7, "mean_absolute_difference_in_changes_between_members_as_percent_of_their_mean_size": 5.5}, "ωB97M-V in C-PCM against ωB97M-V": {"on_each_member's_sign": {"agree": 2, "disagree": 0}, "on_each_pair's_order": {"agree": 1, "disagree": 0}, "mean_difference": 7.8, "mean_absolute_difference_as_percent_of_the_mean_size": 6.8, "mean_absolute_difference_in_changes_between_members_as_percent_of_their_mean_size": 218.2}}}, {"quantity": "the path's highest free energy above the separate reactants at 25 °C, in kJ/mol", "methods_and_checks": ["Each cluster is a free molecule, whose name gives the bond that breaks after a dash, or as atoms 1 and 2 of its SMILES, and one step's rate isn't a film's etch rate. The functionals' values are def2-TZVPD single points by PySCF 2.15.1, in SMD water unless another continuum is named, on B3LYP-D4's structures, which a learned potential proposed, and with B3LYP-D4's vibrations. Any CCSD(T) is Psi4 1.11's DLPNO, with MP2's correction to the basis limit and ωB97M-V's solvation. The separate reactants are the cluster alone, and the etchant with its waters, each at 1 mol/L but for water, which is pure. Every method's barrier is along the path whose top is the lowest found by ωB97M-V, though it may start from a minimum beside that path, and every method's highest free energy is on that same path, which needn't be the lowest by the other methods. These calculations missed their check against measurements. ωB97M-V's barriers are 13 kJ/mol (17%) off on average for molecules in water, and order 49 of 53 clearly different pairs rightly, but its differences are about as far off as the measured ones are large. Against films' etch rates it's 27 kJ/mol (30%) off for Si, Ge and their compounds, and 44 (54%) too low for metals' oxides. It orders only 24 of 35 clear pairs of films rightly, and wrongly makes nitride faster than silica in dilute HF, and Ge slower than Si in H₂O₂."], "members": [{"member": "Si(NH₂)₃–N(SiH₃)₂", "ωB97M-V": 117.5, "PBE0-D3(BJ)": 112.4, "r²SCAN-D4": 105.0, "LC-ωPBE-D3(BJ)": 118.8, "ωB97M-V in C-PCM": 131.3}, {"member": "Si(OH)₃–N(SiH₃)₂", "ωB97M-V": 112.0, "PBE0-D3(BJ)": 113.2, "r²SCAN-D4": 107.4, "LC-ωPBE-D3(BJ)": 116.1, "ωB97M-V in C-PCM": 113.8}], "agreement": {"margin": 4.0, "all methods": {"on_each_member's_sign": {"agree": 2, "disagree": 0}, "on_each_pair's_order": {"agree": 0, "disagree": 0, "too_close_to_tell": 1}}, "PBE0-D3(BJ) against ωB97M-V": {"on_each_member's_sign": {"agree": 2, "disagree": 0}, "on_each_pair's_order": {"agree": 0, "disagree": 0, "too_close_to_tell": 1}, "mean_difference": -1.95, "mean_absolute_difference_as_percent_of_the_mean_size": 2.7, "mean_absolute_difference_in_changes_between_members_as_percent_of_their_mean_size": 114.5}, "r²SCAN-D4 against ωB97M-V": {"on_each_member's_sign": {"agree": 2, "disagree": 0}, "on_each_pair's_order": {"agree": 0, "disagree": 0, "too_close_to_tell": 1}, "mean_difference": -8.55, "mean_absolute_difference_as_percent_of_the_mean_size": 7.5, "mean_absolute_difference_in_changes_between_members_as_percent_of_their_mean_size": 143.6}, "LC-ωPBE-D3(BJ) against ωB97M-V": {"on_each_member's_sign": {"agree": 2, "disagree": 0}, "on_each_pair's_order": {"agree": 0, "disagree": 0, "too_close_to_tell": 1}, "mean_difference": 2.7, "mean_absolute_difference_as_percent_of_the_mean_size": 2.4, "mean_absolute_difference_in_changes_between_members_as_percent_of_their_mean_size": 50.9}, "ωB97M-V in C-PCM against ωB97M-V": {"on_each_member's_sign": {"agree": 2, "disagree": 0}, "on_each_pair's_order": {"agree": 1, "disagree": 0}, "mean_difference": 7.8, "mean_absolute_difference_as_percent_of_the_mean_size": 6.8, "mean_absolute_difference_in_changes_between_members_as_percent_of_their_mean_size": 218.2}}}, {"quantity": "the free energy of the whole reaction with the neutral reagent, between separate molecules with no explicit water at 25 °C, in kJ/mol", "methods_and_checks": ["Each cluster is a free molecule, whose name gives the bond that breaks after a dash, or as atoms 1 and 2 of its SMILES, and one step's rate isn't a film's etch rate. The functionals' values are def2-TZVPD single points by PySCF 2.15.1, in SMD water unless another continuum is named, on B3LYP-D4's structures, which a learned potential proposed, and with B3LYP-D4's vibrations. Any CCSD(T) is Psi4 1.11's DLPNO, with MP2's correction to the basis limit and ωB97M-V's solvation. The separate reactants are the cluster alone, and the etchant with its waters, each at 1 mol/L but for water, which is pure.", "Against eight measured equilibria, ωB97M-V's net reactions are 28 kJ/mol (109%) too favourable for the four in which HF replaces a borate's OH, and 6 (47%) off on average for the rest."], "members": [{"member": "Si(NH₂)₃–N(SiH₃)₂", "ωB97M-V": 11.4, "PBE0-D3(BJ)": 12.9, "r²SCAN-D4": 10.6, "LC-ωPBE-D3(BJ)": 15.4, "CCSD(T)": 10.7, "ωB97M-V in C-PCM": 11.5}, {"member": "Si(OH)₃–N(SiH₃)₂", "ωB97M-V": 4.7, "PBE0-D3(BJ)": 5.0, "r²SCAN-D4": 4.2, "LC-ωPBE-D3(BJ)": 6.9, "CCSD(T)": 5.5, "ωB97M-V in C-PCM": 8.0}], "agreement": {"margin": 4.0, "all methods": {"on_each_member's_sign": {"agree": 2, "disagree": 0}, "on_each_pair's_order": {"agree": 0, "disagree": 0, "too_close_to_tell": 1}}, "PBE0-D3(BJ) against ωB97M-V": {"on_each_member's_sign": {"agree": 2, "disagree": 0}, "on_each_pair's_order": {"agree": 1, "disagree": 0}, "mean_difference": 0.9, "mean_absolute_difference_as_percent_of_the_mean_size": 11.2, "mean_absolute_difference_in_changes_between_members_as_percent_of_their_mean_size": 17.9}, "r²SCAN-D4 against ωB97M-V": {"on_each_member's_sign": {"agree": 2, "disagree": 0}, "on_each_pair's_order": {"agree": 1, "disagree": 0}, "mean_difference": -0.65, "mean_absolute_difference_as_percent_of_the_mean_size": 8.1, "mean_absolute_difference_in_changes_between_members_as_percent_of_their_mean_size": 4.5}, "LC-ωPBE-D3(BJ) against ωB97M-V": {"on_each_member's_sign": {"agree": 2, "disagree": 0}, "on_each_pair's_order": {"agree": 1, "disagree": 0}, "mean_difference": 3.1, "mean_absolute_difference_as_percent_of_the_mean_size": 38.5, "mean_absolute_difference_in_changes_between_members_as_percent_of_their_mean_size": 26.9}, "CCSD(T) against ωB97M-V": {"on_each_member's_sign": {"agree": 2, "disagree": 0}, "on_each_pair's_order": {"agree": 1, "disagree": 0}, "mean_difference": 0.05, "mean_absolute_difference_as_percent_of_the_mean_size": 9.3, "mean_absolute_difference_in_changes_between_members_as_percent_of_their_mean_size": 22.4}, "ωB97M-V in C-PCM against ωB97M-V": {"on_each_member's_sign": {"agree": 2, "disagree": 0}, "on_each_pair's_order": {"agree": 0, "disagree": 0, "too_close_to_tell": 1}, "mean_difference": 1.7, "mean_absolute_difference_as_percent_of_the_mean_size": 21.1, "mean_absolute_difference_in_changes_between_members_as_percent_of_their_mean_size": 47.8}}}]}